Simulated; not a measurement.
{"formula": "Ba2Cu3O6", "space_group": "P2/m", "property": "relaxed structure and formation energy", "method": {"name": "r²SCAN", "program": "dft", "known_error": "On oxides and halides in our tests, it missed measured formation enthalpies by 0.07 eV per atom and volumes by 1% on average. Its competing phases and elements may have used any of our builds. Put on one zero, their energies agreed within 0.13 meV per atom in nine of ten, but about one magnetic run in fifty ended in another state."}, "notes": ["A learned potential took the relaxation's first steps, and DFT finished it. No distortion of lower symmetry was looked for, except any that an order of spins or orbitals brings, so the crystal may be unstable against one.", "The hull is built from a list of measured and predicted phases of these elements, in the same method. Most of those were relaxed by a learned potential and then loosely by DFT, which in a few left the potential's cell as it was.", "In our tests the cohesive energies of 22 transition metals missed by 0.4 eV per atom on average, and a compound carries its elements' errors in proportion.", "A label such as Ba1 counts that element's sites, in the structure's order.", "The formation energy is relative to bcc Ba, fcc Cu and O₂ molecules.", "r²SCAN can choose the wrong magnetic order, or give one to a crystal that really has none."], "caution": "Some of these results are doubtful; see the notes after them.", "structure": {"cell": {"a": 8.202, "b": 7.402, "c": 11.717, "beta": 103.64}, "sites": [["Ba", "2m", 0.0106, 0, 0.2492], ["Ba", "2m", 0.4543, 0, 0.2535], ["Ba", "2n", 0.1507, 0.5, 0.2473], ["Ba", "2n", 0.2908, 0.5, 0.7502], ["Cu", "2i", 0, 0.2504, 0], ["Cu", "2l", 0.5, 0.2444, 0.5], ["Cu", "4o", 0.1646, 0.2519, 0.5], ["Cu", "4o", 0.3334, 0.2484, -0.0002], ["O", "4o", 0.0366, 0.2698, 0.6092], ["O", "4o", 0.136, 0.2651, 0.8881], ["O", "4o", 0.2117, 0.2359, 0.1114], ["O", "4o", 0.2842, 0.2306, 0.3877], ["O", "4o", 0.3616, 0.2451, 0.6089], ["O", "4o", 0.4645, 0.2472, 0.8933]], "relaxed_in": "r²SCAN", "before_relaxation": {"source": "a calculated one from the Alexandria database", "space_group": "P2/m", "cell": {"a": 8.318, "b": 7.564, "c": 11.743, "beta": 102.84}, "sites": [["Ba", "2m", 0.0126, 0, 0.2498], ["Ba", "2m", 0.4571, 0, 0.2499], ["Ba", "2n", 0.153, 0.5, 0.2526], ["Ba", "2n", 0.2926, 0.5, 0.7508], ["Cu", "2i", 0, 0.2499, 0], ["Cu", "2l", 0.5, 0.2452, 0.5], ["Cu", "4o", 0.1661, 0.2521, 0.5012], ["Cu", "4o", 0.3322, 0.2503, 0.0003], ["O", "4o", 0.0336, 0.27, 0.6119], ["O", "4o", 0.1313, 0.2628, 0.8884], ["O", "4o", 0.2011, 0.2357, 0.112], ["O", "4o", 0.2968, 0.234, 0.3891], ["O", "4o", 0.3678, 0.2461, 0.6098], ["O", "4o", 0.4656, 0.2514, 0.8912]]}}, "values": {"formation_energy_eV_per_atom": -1.609, "energy_above_hull_meV_per_atom": 0, "cohesive_energy_eV_per_atom": 4.59, "band_gap_eV": 0.17, "gap_is_direct": false, "least_direct_gap_eV": 0.19, "density_g_per_cm3": 5.39, "volume_Å3_per_atom": 15.71, "magnetic_order": "antiferromagnetic", "kind_of_order_is_decided_in_this_method": true, "net_moment_μB_per_formula_unit": 0.0, "dimensions_of_bonding": 3, "is_polar": false, "nearest_neighbours_Å": {"Cu–O": 1.81, "Ba–O": 2.64}, "neighbours": {"Ba1": "8 O at 2.64 to 3.10 Å [distorted BaO₈ cube]", "Ba2 and Ba4": "8 O at 2.65 to 2.89 Å [distorted BaO₈ cube]", "Ba3": "8 O (2 at 2.64, 2 at 2.65 and 4 at 3.05 Å) [distorted BaO₈ cube]", "Cu1 and Cu2": "4 O at 1.90 to 1.94 Å [CuO₄ square, angles 82 to 98°]", "Cu3 and Cu4": "4 O at 1.81 to 1.84 Å [CuO₄ square, angles 83 to 94°]", "O1, O2, O3 and O4": "2 Cu at 1.82 to 1.94 Å (94° apart) and 3 Ba at 2.64 to 3.10 Å", "O5 and O6": "2 Cu at 1.81 to 1.90 Å (96 to 97° apart) and 2 Ba at 2.65 to 2.70 Å"}, "shortest_distances_of_other_pairs_Å": {"Cu–Cu": 2.7, "Ba–Cu": 3.35, "Ba–Ba": 3.63}, "lowest_mixture_of_other_formulas": [{"formula": "BaCu2O4", "space_group": "Cmmm", "share_of_atoms": 0.636, "formation_energy_eV_per_atom": -1.446, "structure_is_from": "our own calculations"}, {"formula": "BaCuO2", "space_group": "Cmcm", "share_of_atoms": 0.364, "formation_energy_eV_per_atom": -1.864, "structure_is_from": "the Materials Project"}], "energy_above_that_mixture_meV_per_atom": -11}, "notes_on_the_results": {"notes": ["Through their 8 O, Ba1 and Ba3 each share faces with 3 Ba, edges with 2 Ba and 4 Cu, and corners with 8 Cu. Through their 8 O, Ba2 and Ba4 each share a face with 1 Ba, edges with 4 Ba and 4 Cu, and corners with 8 Cu. Through its 4 O, Cu1 shares edges with 4 Ba and 2 Cu, and corners with 4 Ba. Through their 4 O, Cu2 and Cu4 each share edges with 2 Ba and 2 Cu, and corners with 6 Ba. Through its 4 O, Cu3 shares edges with 3 Ba and 2 Cu, and corners with 5 Ba.", "Learned potentials relaxed some other structures of this formula and put them higher, and DFT didn't calculate them. The nearest are in space groups Fmmm and C2, and are estimated to lie about 65 and 135 meV per atom higher.", "The relaxed crystal is itself among the listed phases, one from the Materials Project, and the Materials Project or the COD lists a sample in its space group.", "The band gap is indirect, from Γ to the zone-boundary point k = (0, 0.5, 0). The least direct gap lies at the zone-boundary point k = (0, 0.5, 0). Here k is in the reciprocal axes of the conventional cell.", "Without a U, the gap in r²SCAN of a compound with moments on an open d shell can be several times too narrow."]}, "run_times": {"relaxation_and_ground_state": ["The learned potential PET-MAD, first guess at the structure, which DFT may not use (44 atoms): 19 s on 4 vCPUs (AMD EPYC).", "r²SCAN single point, 23 runs: from 17 s (44 atoms, 48 k-points, light settings) to 3.0 min (44 atoms, 144 k-points, spin-polarised) on 16 vCPUs, summing to 19 min.", "r²SCAN relaxation, 2 runs (44 atoms, 60 k-points): 51 s (6 steps) and 2.6 min (spin-polarised, 14 steps) on 16 vCPUs.", "r²SCAN single point with band energies, 2 runs (44 atoms, 60 k-points, spin-polarised): 84 s (bands at 16 k-points) and 3.9 min (bands at 93 k-points) on 16 vCPUs (AMD EPYC).", "Together these used 7.5 vCPU-hours."]}}